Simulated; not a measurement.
{"formula": "K2PaNpS4", "space_group": "P2/m", "property": "band gap", "method": {"name": "HSE06, without phonons or spin–orbit coupling", "program": "dft", "known_error": "In our tests HSE06 left no gap in two magnets that are measured to have one of about 1 eV or more."}, "notes": ["The calculation keeps the crystal's symmetry, so it could miss a gap that needs orbitals or charges to order, or atoms to pair.", "The remaining notes are on the crystal's structure and ground state.", "Few compounds of Pa have been made, so a missing competing phase is likelier than usual.", "A partly filled 5f shell has several states in r²SCAN, and a calculation can end in one that is up to 0.1 eV per atom above the lowest, with another gap and another ranking of the magnetic orders.", "The ground state's moments on protactinium and neptunium are the spins alone, without the orbital moments that spin–orbit coupling brings. The real moments on protactinium and neptunium, and their order, may be quite different, or they may vanish.", "r²SCAN puts the filled 5f levels of protactinium and neptunium too high and the empty ones too low, which can close a gap.", "r²SCAN+rVV10 can give a metal moments that are too large, or that the real one lacks, and can choose the wrong order."], "caution": "Some of these results are doubtful; see the notes after them.", "values": {"band_gap_eV": 0.0}, "structure": {"cell": {"a": 7.064, "b": 4.052, "c": 7.711, "beta": 107.48}, "sites": [["K", "1a", 0, 0, 0], ["K", "1e", 0.5, 0.5, 0], ["Pa", "1f", 0, 0.5, 0.5], ["Np", "1g", 0.5, 0, 0.5], ["S", "2m", 0.2328, 0, 0.71], ["S", "2n", 0.2556, 0.5, 0.2881]], "relaxed_in": "r²SCAN+rVV10", "starting_structure": "a calculated one from the Alexandria database"}, "ground_state": {"method": "r²SCAN+rVV10", "program": "dft", "energy_above_hull_meV_per_atom": 33, "band_gap_eV": 0.0, "band_gap_with_spin_orbit_eV": 0.0, "magnetic_order": "antiferromagnetic", "kind_of_order_is_decided_in_this_method": false}, "notes_on_the_results": {"notes": ["HSE06's state is the lower of two that were found with the d or f orbitals filled differently, by 18 meV per atom.", "The remaining notes are on the crystal's structure and ground state.", "The magnetic order is undecided, since the lowest states are too close to rank with confidence.", "Spin–orbit coupling takes the ground state's density of states at the Fermi level from 0.22 to 0.37 per eV per atom."]}, "run_times": {"this_property": ["HSE06 single point with band energies, 2 runs (32 atoms, 15 k-points, bands at 7 k-points, spin-polarised): 51 to 57 min each on 32 vCPUs (Intel Xeon).", "PBEsol+U single point, 4 runs (32 atoms, 6 k-points, spin-polarised): 3.4 to 24 min each on 4 vCPUs (Intel Xeon), summing to 39 min.", "PBEsol+U single point, 5 runs (32 atoms, 6 k-points, spin-polarised): 6.7 to 12 min each on 16 vCPUs (Intel Xeon), summing to 52 min.", "PBEsol+U search for the lowest filling of the orbitals (32 atoms, 6 k-points, spin-polarised, light settings): 14 min on 16 vCPUs (Intel Xeon).", "PBEsol+U single point, with its SCF unconverged, 8 runs (32 atoms, 6 k-points, spin-polarised): 8.8 to 21 min each on 4 vCPUs (Intel Xeon), summing to 2.0 h.", "Together these used 86 vCPU-hours."]}}